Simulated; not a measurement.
{"material": "amorphous Al₂O₃", "defect": "interstitial Ni", "method": "These results are calculated by density functional theory, in the hybrid HSE06 unless a key names another functional. The film is modelled by 6 periodic cells, with no surface, which were chosen from 8 for a low energy and a wide gap. First the learned potential PET-MAD-S 1.6 quenched them from the melt at about 60 K/ps, with springs to keep hot anions from pairing. r²SCAN then aged each by keeping whichever of over 100 local disturbances lowered it, and r²SCAN+rVV10 relaxed it to zero stress. Plain r²SCAN then relaxed its atoms once more. Each site is a random hollow of a cell. The film only relaxes about the defect, and isn't melted or annealed with it, so an impurity that was there during growth may be bonded otherwise. The search can move the defect by a bond or more, and to another place at each charge. Our plane-wave PAW DFT code relaxed each charge at fixed volume and spin, first in r²SCAN (500 eV) from distorted starts and from the neighbouring charges' structures, and then in HSE06 (450 eV) from the best of those, at the k-point (¼, ¼, ¼), with Γ too for the band edges. Spin–orbit coupling and zero-point motion are left out. Charged cells have Kumagai and Oba's correction, and vertical levels that of Gake et al., both in our own code, with the film's dielectric constants from perturbation theory in r²SCAN, at Γ in one to three of its cells.", "known_error": "In our tests, mostly on vacancies, H and main-group guests in oxides and nitrides, a site's thermodynamic level in HSE06 moved by 0.05 eV in VASP at the same structures (root mean square), by 0.2 in a cell four times as large, and by 0.2 with 60% more starts, which moved a mean of six sites by 0.1. Most hardly moved, and a few by 1 eV or more. Those starts moved HSE06's vertical levels by 0.4 eV, and formation energies in both HSE06 and r²SCAN by 0.2, apart from two sites in Si₃N₄. Where we compared them, HSE06's gaps of such cells lay from about 1.5 eV under measured ones (SiO₂ and AlN) to about 1 over (Nb₂O₅), so whether a level near an edge is in a real film's gap isn't settled.", "check_against_measurements": "In HSE06, eleven vertical levels in amorphous oxides were 0.9 eV from measured absorption, photoemission and detrapping energies (root mean square), which misses our bar of 0.6, though an absorption also has the attraction that these leave out. The error in a change was 1.2 eV, against 2.1 for predicting none. HSE06's thermodynamic levels in two silicate glasses failed against redox potentials in melts: under 80% of pairs were in order, and changes were worse than predicting none. A melt compensates each charge and these cells don't, and the errors follow the defect's charge, by about 1 eV for each unit.", "definitions": "A level is the Fermi level at which two relaxed charges are equal in energy, whatever barrier lies between them. A vertical level keeps the atoms of its first charge, and has no attraction between electron and hole. Each method's edges are its own highest filled and lowest empty levels of the same cell with nothing added. They can be tail states, and they and the film's own traps can lie on the miscoordinated atoms that a fast quench leaves. U is the level at which a charge gains an electron less that at which it loses one. It is given only at sites where every carrier is on or beside the defect, and the spin on the Ni changes in both steps with no bond between anions made or broken, so its mean needn't be the difference of the mean levels. A carrier counts as spread if under about half of it lies in a sphere of 15 atoms' volume. So small a cell can't hold a shallow, hydrogen-like state. A state with no unpaired electron is spin-restricted. Each method has its own state of each charge, which is the lowest that it found, except that one with a spread carrier has to be 0.7 eV lower to count, and one with a carrier trapped elsewhere 0.5 eV. Charges that weren't tried can be lower, as the film itself can trap further carriers. A bond is any contact within 0.45 Å of the covalent radii's sum that no third atom bridges at over 80°. Formation energies have the Fermi level at the method's own valence edge, and exchange atoms with fcc Ni. They leave out what the glass itself gained, where undoing the defect shows a gain. If the Ni held all the change, its formal valence would be the charge. An atom's spin or share is that in its Voronoi cell.", "charges_tried": ["+3", "+2", "+1", "0"], "charges_left_out_as_too_large_for_the_cell": ["+4"], "site": "1 of 6", "place_angstrom": [0.8, 6.0, 5.45], "the_host_cells_atoms_by_number_of_bonds_in_r2scan": {"Al": {"4": 16, "5": 25, "6": 3}, "O": {"3": 57, "4": 9}}, "structure_before_relaxing_made_from_the_r2scan_host": {"lattice_angstrom": [[10.449, 0.259, -0.019], [0.262, 10.756, 0.165], [-0.018, 0.166, 10.526]], "positions_angstrom": {"Al1": [6.58, 10.98, 6.12], "Al2": [1.52, 3.31, 2.31], "Al3": [10.37, 10.93, 10.51], "Al4": [8.77, 9.14, 6.63], "Al5": [0.96, 8.06, 4.69], "Al6": [7.98, 6.15, 5.68], "Al7": [7.41, 5.79, 0.95], "Al8": [1.61, 1.05, 4.25], "Al9": [8.69, 9.91, 3.99], "Al10": [6.87, 8.11, 9.58], "Al11": [3.22, 6.97, 6.41], "Al12": [0.59, 3.12, 9.96], "Al13": [7.49, 10.69, 8.89], "Al14": [1.97, 8.17, 0.34], "Al15": [7.81, 3.78, 6.49], "Al16": [9.69, 1.61, 2.25], "Al17": [3.84, 7.44, 8.91], "Al18": [6.01, 8.2, 6.85], "Al19": [8.77, 5.45, 8.91], "Al20": [4.64, 2.1, 4.0], "Al21": [2.36, 0.94, 8.54], "Al22": [9.95, 7.95, 9.27], "Al23": [9.3, 7.01, 3.03], "Al24": [0.28, 5.63, 0.72], "Al25": [6.92, 1.86, 1.5], "Al26": [3.53, 3.02, 10.41], "Al27": [8.29, 2.46, 8.82], "Al28": [2.07, 0.73, 1.0], "Al29": [0.48, 2.52, 6.94], "Al30": [1.43, 8.69, 7.69], "Al31": [2.34, 6.33, 3.1], "Al32": [4.79, 7.46, 1.51], "Al33": [3.37, 9.71, 3.6], "Al34": [5.03, 2.28, 7.23], "Al35": [3.55, 10.23, 6.75], "Al36": [7.92, 4.07, 3.42], "Al37": [2.69, 4.0, 5.0], "Al38": [4.94, 5.2, 5.42], "Al39": [5.03, 4.35, 2.28], "Al40": [3.0, 4.25, 7.91], "Al41": [9.11, 1.53, 5.36], "Al42": [6.05, 3.78, 9.64], "Al43": [5.94, 10.16, 3.1], "Al44": [8.3, 9.64, 1.15], "O45": [1.94, 4.58, 3.37], "O46": [7.37, 9.26, 7.85], "O47": [2.87, 2.28, 4.47], "O48": [5.61, 1.81, 5.51], "O49": [8.24, 3.07, 4.85], "O50": [7.26, 5.09, 9.97], "O51": [0.45, 1.38, 5.6], "O52": [5.01, 6.96, 5.99], "O53": [10.07, 8.86, 7.75], "O54": [2.48, 8.13, 3.67], "O55": [6.75, 4.95, 2.36], "O56": [8.8, 0.74, 9.12], "O57": [8.7, 5.3, 7.07], "O58": [3.09, 5.77, 5.11], "O59": [8.58, 5.74, 4.06], "O60": [0.42, 1.44, 0.49], "O61": [3.13, 1.2, 10.1], "O62": [4.38, 0.35, 3.52], "O63": [6.9, 3.4, 7.97], "O64": [2.2, 10.81, 2.81], "O65": [1.96, 10.34, 7.85], "O66": [0.55, 2.14, 3.14], "O67": [9.4, 3.76, 9.33], "O68": [7.03, 10.84, 1.94], "O69": [7.63, 7.79, 6.01], "O70": [8.44, 10.92, 6.26], "O71": [6.68, 4.94, 5.61], "O72": [0.93, 1.95, 8.52], "O73": [2.21, 3.86, 9.5], "O74": [0.57, 3.97, 1.0], "O75": [9.1, 6.2, 1.45], "O76": [1.55, 7.63, 6.25], "O77": [3.39, 8.48, 7.52], "O78": [3.28, 6.01, 8.01], "O79": [5.64, 2.51, 2.51], "O80": [9.16, 0.23, 1.28], "O81": [1.66, 3.81, 6.61], "O82": [7.11, 9.7, 10.31], "O83": [8.29, 7.22, 9.16], "O84": [4.59, 4.06, 4.02], "O85": [6.38, 7.2, 0.72], "O86": [4.09, 6.06, 2.31], "O87": [1.51, 6.75, 1.33], "O88": [4.86, 3.98, 0.5], "O89": [5.26, 9.76, 6.36], "O90": [4.51, 3.19, 8.81], "O91": [9.11, 2.58, 7.05], "O92": [0.46, 6.75, 3.66], "O93": [5.56, 7.6, 8.55], "O94": [9.7, 9.16, 10.57], "O95": [8.35, 2.8, 2.16], "O96": [4.81, 8.87, 2.59], "O97": [3.57, 1.15, 7.28], "O98": [8.56, 8.64, 2.68], "O99": [4.19, 3.9, 6.51], "O100": [6.98, 2.36, 10.28], "O101": [3.71, 7.99, 10.61], "O102": [1.62, 10.07, 10.91], "O103": [6.21, 0.95, 7.76], "O104": [2.65, 10.26, 5.2], "O105": [9.19, 0.72, 3.74], "O106": [2.79, 2.45, 1.48], "O107": [7.01, 10.05, 4.48], "O108": [9.82, 9.03, 5.05], "O109": [10.35, 6.18, 9.54], "O110": [1.44, 7.9, 9.27], "Ni111": [0.8, 6.0, 5.45]}}, "gap_in_hse06_ev": 5.67, "gap_in_r2scan_ev": 4.57, "levels": [{"charges": "+3/+2", "above_valence_edge_in_hse06_ev": 0.08, "below_conduction_edge_in_hse06_ev": 5.59, "above_valence_edge_in_r2scan_ev": -1.18, "notes_on_hse06": ["Here a carrier lies mainly on the film's atoms beyond the defect's first neighbours at charge +3, in a trap that the film has anyway or that the defect made."]}, {"charges": "+2/+1", "above_valence_edge_in_hse06_ev": 2.91, "below_conduction_edge_in_hse06_ev": 2.76, "above_valence_edge_in_r2scan_ev": 2.03}, {"charges": "+1/0", "above_valence_edge_in_hse06_ev": 4.74, "below_conduction_edge_in_hse06_ev": 0.93, "above_valence_edge_in_r2scan_ev": 3.46}], "vertical_levels": [{"from_charge": "+2", "to_charge": "+1", "above_valence_edge_in_hse06_ev": 4.28, "below_conduction_edge_in_hse06_ev": 1.39}, {"from_charge": "+1", "to_charge": "+2", "above_valence_edge_in_hse06_ev": 0.87, "below_conduction_edge_in_hse06_ev": 4.8}, {"from_charge": "0", "to_charge": "+1", "above_valence_edge_in_hse06_ev": 2.94, "below_conduction_edge_in_hse06_ev": 2.73}], "u_by_charge_in_hse06_ev": {"+1": 1.83}, "states_in_hse06": [{"charge": "+3", "unpaired_electrons": 1, "carriers": "some trapped elsewhere in the film", "lowest_of_the_charges_tried_at_fermi_levels": "below 0.08 eV", "formation_energy_in_r2scan_ev": -1.38, "correction_included_in_hse06_ev": 2.17, "bonds_of_the_added_Ni": "O at 1.91, O at 1.97, O at 1.98, O at 2.14 Å", "atoms_with_most_spin": [{"atom": "Ni111", "spin": 1.76}, {"atom": "O83", "spin": -0.51, "from_the_added_atom_angstrom": 5.3, "bonds": "Al at 1.77, Al at 1.88, Al at 2.08 Å"}, {"atom": "O46", "spin": -0.38, "from_the_added_atom_angstrom": 6.0, "bonds": "Al at 1.79, Al at 1.89, Al at 2.10, Al at 2.20 Å"}], "other_minima": [{"uncorrected_energy_over_this_in_hse06_ev": 0.0, "unpaired_electrons": 3}, {"uncorrected_energy_over_this_in_hse06_ev": 0.38, "unpaired_electrons": 3}, {"uncorrected_energy_over_this_in_hse06_ev": 0.39, "unpaired_electrons": 1}], "unpaired_electrons_tried_in_either_method": [1, 3], "starts": {"HSE06": 5, "r²SCAN": 23}, "largest_force_ev_per_angstrom": 0.022, "relaxed_positions_of_atoms_that_moved_over_0.15_angstrom": {"Al10": [6.77, 8.08, 9.72], "Al25": [6.98, 1.74, 1.41], "Al29": [0.43, 2.54, 6.75], "Al36": [7.39, 3.49, 3.34], "Al40": [3.32, 4.35, 8.15], "O45": [1.78, 4.59, 3.37], "O46": [7.47, 9.18, 7.94], "O59": [8.79, 5.93, 4.28], "O60": [0.54, 1.44, 0.28], "O72": [1.16, 2.25, 8.28], "O73": [2.34, 3.96, 9.58], "O79": [5.96, 2.48, 2.75], "O81": [1.13, 3.96, 5.96], "O83": [8.24, 7.39, 9.0], "O88": [4.98, 3.86, 0.59], "O99": [3.96, 3.93, 6.51], "O109": [10.17, 6.26, 9.59], "Ni111": [0.17, 5.04, 4.71]}}, {"charge": "+2", "unpaired_electrons": 2, "carriers": "on or beside the defect", "lowest_of_the_charges_tried_at_fermi_levels": "above 0.08 eV and below 2.91 eV", "formation_energy_in_r2scan_ev": -2.56, "correction_included_in_hse06_ev": 1.21, "bonds_of_the_added_Ni": "O at 1.91, O at 1.97, O at 1.98, O at 2.16 Å", "atoms_with_most_spin": [{"atom": "Ni111", "spin": 1.76}], "other_minima": [{"uncorrected_energy_over_this_in_hse06_ev": 0.38, "unpaired_electrons": 2}, {"uncorrected_energy_over_this_in_hse06_ev": 0.48, "unpaired_electrons": 2}], "unpaired_electrons_tried_in_either_method": [0, 2], "starts": {"HSE06": 3, "r²SCAN": 16}, "largest_force_ev_per_angstrom": 0.016, "relaxed_positions_of_atoms_that_moved_over_0.15_angstrom": {"Al25": [7.02, 1.69, 1.4], "Al29": [0.42, 2.56, 6.78], "Al36": [7.42, 3.48, 3.3], "Al39": [5.0, 4.51, 2.3], "Al40": [3.32, 4.37, 8.17], "O59": [8.82, 5.93, 4.3], "O60": [0.48, 1.45, 0.36], "O72": [1.1, 2.23, 8.33], "O73": [2.33, 3.94, 9.58], "O79": [5.99, 2.45, 2.76], "O81": [1.16, 3.96, 5.99], "O88": [4.95, 3.85, 0.62], "O95": [8.37, 2.71, 2.01], "O99": [3.99, 3.92, 6.53], "Ni111": [0.2, 5.07, 4.76]}}, {"charge": "+1", "unpaired_electrons": 1, "carriers": "on or beside the defect", "lowest_of_the_charges_tried_at_fermi_levels": "above 2.91 eV and below 4.74 eV", "formation_energy_in_r2scan_ev": -0.53, "correction_included_in_hse06_ev": 0.39, "bonds_of_the_added_Ni": "O at 2.02, O at 2.13, O at 2.17 Å", "atoms_with_most_spin": [{"atom": "Ni111", "spin": 0.96}], "unpaired_electrons_tried_in_either_method": [1, 3], "starts": {"HSE06": 2, "r²SCAN": 15}, "largest_force_ev_per_angstrom": 0.013, "relaxed_positions_of_atoms_that_moved_over_0.15_angstrom": {"Al25": [7.05, 1.65, 1.39], "Al36": [7.4, 3.48, 3.26], "Al39": [4.96, 4.58, 2.26], "O59": [8.79, 5.87, 4.23], "O66": [0.49, 2.29, 3.21], "O68": [6.98, 10.71, 1.87], "O79": [6.05, 2.37, 2.76], "O88": [4.88, 3.87, 0.6], "O95": [8.39, 2.69, 2.0], "Ni111": [-0.5, 3.97, 4.06]}}, {"charge": "0", "unpaired_electrons": 0, "carriers": "on or beside the defect", "lowest_of_the_charges_tried_at_fermi_levels": "above 4.74 eV", "formation_energy_in_r2scan_ev": 2.93, "bonds_of_the_added_Ni": "O at 1.90, O at 1.99, Al at 2.41 Å", "other_minima": [{"uncorrected_energy_over_this_in_hse06_ev": 0.22, "unpaired_electrons": 2}], "unpaired_electrons_tried_in_either_method": [0, 2], "starts": {"HSE06": 2, "r²SCAN": 21}, "largest_force_ev_per_angstrom": 0.011, "relaxed_positions_of_atoms_that_moved_over_0.15_angstrom": {"Al6": [8.17, 6.24, 5.67], "O53": [10.07, 9.03, 7.81], "O57": [8.85, 5.29, 7.12], "O71": [6.78, 5.04, 5.7], "O76": [1.36, 7.42, 6.34], "O77": [3.3, 8.43, 7.41], "Ni111": [-0.09, 6.11, 6.69]}}]}